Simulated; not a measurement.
{"formula": "La2Ir3CuGa4", "space_group": "P-4m2", "property": "Mössbauer parameters", "of": {"nucleus": "193Ir"}, "method": {"name": "r²SCAN", "program": "dft", "known_error": "These runs use's own PAW data, which differ from the ground state's."}, "notes": ["Spin–orbit coupling is left out, which can move the gradients at and beside Ir. In our tests it moved some heavy elements' by next to nothing, and Bi's in Bi₂Se₃ by over half."], "values": {"sites": {"Ir1": {"isomer_shift_mm_per_s": 0.62, "quadrupole_splitting_mm_per_s": 0.97, "Vzz_1e21_V_per_m2": 6.31, "asymmetry": 0, "Vzz_axis": "along c"}, "Ir2": {"isomer_shift_mm_per_s": 1.08, "quadrupole_splitting_mm_per_s": -1.95, "Vzz_1e21_V_per_m2": -12.7, "asymmetry": 0.05, "Vzz_axis": "along c (towards a neighbouring Ga)"}}, "mean_isomer_shift_mm_per_s": 0.93}, "structure": {"cell": {"a": 4.272, "c": 10.334}, "sites": [["La", "2g", 0, 0.5, 0.2491], ["Ir", "1a", 0, 0, 0], ["Ir", "2g", 0, 0.5, 0.6331], ["Cu", "1b", 0.5, 0.5, 0], ["Ga", "1c", 0.5, 0.5, 0.5], ["Ga", "1d", 0, 0, 0.5], ["Ga", "2g", 0, 0.5, 0.8769]], "relaxed_in": "r²SCAN", "starting_structure": "a calculated one from the Alexandria database"}, "ground_state": {"method": "r²SCAN", "program": "dft", "energy_above_hull_meV_per_atom": 46, "magnetic_order": "none"}, "notes_on_the_results": {"notes": ["The parameters are for atoms at rest. Velocities are for the γ ray of 73 keV. The splitting has the sign of eQVzz, for the ground level's tabulated quadrupole moment Q of +751 mb (Stone, IAEA, INDC(NDS)-0833, 2021). A site's number counts its element's sites in the structure's order.", "By Löwdin's projections in the DFT code, Ir1's d orbitals hold 8.14 electrons, and dxy + dx²−y² − (dxz + dyz)/2 − dz² is −0.14, with z along the axis of Vzz; Ir2's d orbitals hold 8.16 electrons, and dxy + dx²−y² − (dxz + dyz)/2 − dz² is +0.01, with z along the axis of Vzz. These counts move charge from anions to cations, so they compare only between sites with like neighbours, and to about 0.03 electron. A positive imbalance makes Vzz more positive, but uneven p orbitals, which aren't counted, often outweigh it.", "The isomer shift is against Ir metal, from the density at the nucleus by a straight line that is fitted to the measured shifts of 7 sites. So few sites make the known error itself unsure, and five of them are complex ions, which we calculated in salts of our own choice."]}, "run_times": {"this_property": ["r²SCAN single point with electric field gradients (10 atoms, 2,250 k-points): 4.7 min on 4 vCPUs (Intel Xeon).", "r²SCAN single point with electric field gradients on a coarser k-mesh as a check (10 atoms, 968 k-points): 86 s on 4 vCPUs (Intel Xeon).", "r²SCAN single point (10 atoms, 486 k-points): 64 s on 4 vCPUs (Intel Xeon).", "Together these used 29 vCPU-minutes."]}}